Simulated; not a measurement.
{"title": "The residual resistivity of amorphous Ru72Al18C10", "composition, at.%": {"Ru": 72.1, "Al": 17.9, "C": 10.0}, "series": ["The residual resistivity of amorphous Ru–Al–C with Ru:Al about 4:1", "The residual resistivity of amorphous Ru–Al–C with about 10 at.% C"], "method": "The Kubo–Greenwood formula, summed by our own script on the levels and velocities of plane-wave PAW DFT in VASP 6.6.1, in r²SCAN, PBEsol and LDA, all on structures that PBEsol relaxed at 520 eV on 2×2×2 k-points. Each method has one self-consistent run on each cell, on 8 other inequivalent k-points, at 400 eV, with a Gaussian smearing of 0.1 eV and the PBE PAW datasets C, Al and Ru. The runs have no spin, and no moments were tried. A periodic cell conducts perfectly by itself, so each one's conductivity, as a mean over directions, was summed with an added scattering rate η of 0.1 to 0.5 eV (a Lorentzian's half width), and fitted to 1/(ρ + aη) + cη. The result is the cells' mean ρ, and the extrapolation is our own. The atoms are at rest, so it leaves out phonons, as well as grain boundaries, surfaces, spin–orbit coupling and localisation beyond the cell.", "structures found by": "Three glasses of 140 atoms in a cube were quenched on the learned potential PET-MAD-XS, which has no spin, with every mass set to 40 u. Each random packing was held at 4200 K for 4 ps, cooled to 1260 K at a fixed volume, in 20 ps, and then further at zero pressure. The learned potential PET-MAD relaxed its atoms, and PBEsol then relaxed those and its volume. That is a far faster quench than any real one, and a deposited film may be less dense, differently ordered, partly crystalline or of several phases.", "our tests": "We haven't tested the size of the glass's cell, or the speed of its quench.", "lab check": "This method missed its lab check on glasses. r²SCAN (or PBEsol, for one with moments) was off by a factor of 1.5 on average, where our limit for passing is 1.35, against the measured resistivities of 14 amorphous alloys of transition metals with Si, Al or N. It was too low for 12 of them, and sevenfold too low for the richest in Si. It also put two of Ti with Si in the wrong order, among three pairs that differ only in composition. All were of two elements, only one had N, and none had Cu, Ru, Rh, Ir, B, C, O or two transition metals.", "results": {"r²SCAN": {"the residual resistivity, in µΩ·cm": 135, "the same from each cell alone, µΩ·cm": [128, 140, 138], "the same from η of 0.2 to 0.6 eV, µΩ·cm": 134, "states at the Fermi level, per eV and atom": 0.79}, "PBEsol": {"the residual resistivity, in µΩ·cm": 131, "the same from each cell alone, µΩ·cm": [124, 135, 133], "the same from η of 0.2 to 0.6 eV, µΩ·cm": 129, "states at the Fermi level, per eV and atom": 0.85}, "LDA": {"the residual resistivity, in µΩ·cm": 130, "the same from each cell alone, µΩ·cm": [124, 134, 132], "the same from η of 0.2 to 0.6 eV, µΩ·cm": 128, "states at the Fermi level, per eV and atom": 0.85}}, "the methods' range, as % of their mean": 4, "the relaxed cells, in PBEsol": {"density, g/cm³": 10.0, "shortest and typical distance from an atom of the first element to the nearest of the second, Å": {"C–C": [1.46, 3.3], "C–Al": [2.15, 2.77], "C–Ru": [1.94, 2.01], "Al–Al": [2.61, 2.83], "Al–Ru": [2.35, 2.49], "Ru–Ru": [2.33, 2.53]}}, "the first cell": {"vectors, Å": [[12.231, 0.0, 0.0], [0.0, 12.231, 0.0], [0.0, 0.0, 12.231]], "atoms, Å": [["C", 1.12, 10.14, 9.14], ["C", 11.84, 6.13, 10.92], ["C", 0.01, 6.93, 3.58], ["C", 8.59, 10.35, 4.88], ["C", 5.82, 8.1, 0.68], ["C", 4.69, 0.06, 3.16], ["C", 10.55, 3.48, 6.39], ["C", 11.82, 1.21, 0.86], ["C", 8.24, 8.06, 2.69], ["C", 11.94, 6.37, 4.9], ["C", 5.13, 7.23, 6.57], ["C", 5.83, 9.29, 3.7], ["C", 3.44, 12.12, 6.88], ["C", 8.78, 4.84, 9.39], ["Al", 6.26, 9.01, 9.55], ["Al", 4.87, 4.01, 5.35], ["Al", 5.18, 1.86, 9.5], ["Al", 11.8, 10.52, 3.52], ["Al", 6.23, 3.52, 11.44], ["Al", 1.2, 1.34, 10.09], ["Al", 9.24, 7.26, 0.89], ["Al", 8.89, 1.35, 3.0], ["Al", 1.41, 3.92, 10.45], ["Al", 5.78, 6.04, 9.93], ["Al", 1.89, 8.65, 12.03], ["Al", 9.82, 11.09, 9.95], ["Al", 9.28, 8.62, 10.63], ["Al", 8.44, 0.86, 7.07], ["Al", 9.88, 4.28, 0.48], ["Al", 2.51, 10.02, 4.98], ["Al", 1.96, 6.0, 4.62], ["Al", 5.55, 11.25, 1.27], ["Al", 7.43, 4.99, 1.54], ["Al", 0.58, 4.38, 2.95], ["Al", 10.15, 5.38, 7.75], ["Al", 3.26, 5.61, 0.88], ["Al", 7.73, 4.64, 5.65], ["Al", 6.81, 1.12, 4.92], ["Al", 1.32, 1.37, 7.21], ["Ru", 2.22, 3.31, 5.3], ["Ru", 0.47, 8.56, 4.93], ["Ru", 0.04, 4.87, 0.33], ["Ru", 1.66, 6.32, 11.2], ["Ru", 7.6, 8.58, 4.61], ["Ru", 2.16, 3.74, 7.76], ["Ru", 9.34, 9.8, 3.04], ["Ru", 1.76, 8.24, 9.33], ["Ru", 4.58, 4.0, 8.32], ["Ru", 2.97, 10.67, 0.92], ["Ru", 11.8, 9.63, 10.52], ["Ru", 3.62, 5.84, 6.51], ["Ru", 0.41, 5.03, 6.31], ["Ru", 4.99, 8.98, 5.5], ["Ru", 3.0, 5.88, 9.02], ["Ru", 10.69, 12.15, 1.87], ["Ru", 11.69, 7.71, 12.09], ["Ru", 6.24, 1.16, 2.37], ["Ru", 6.98, 10.74, 6.08], ["Ru", 11.01, 1.37, 6.78], ["Ru", 6.53, 2.88, 6.87], ["Ru", 8.58, 6.87, 6.31], ["Ru", 9.21, 0.78, 11.72], ["Ru", 6.83, 8.44, 7.28], ["Ru", 0.08, 11.29, 6.0], ["Ru", 3.68, 9.94, 9.86], ["Ru", 1.36, 6.68, 2.07], ["Ru", 4.04, 12.03, 11.41], ["Ru", 4.2, 1.93, 3.95], ["Ru", 7.18, 7.76, 11.42], ["Ru", 10.36, 9.65, 5.63], ["Ru", 10.84, 5.8, 2.38], ["Ru", 5.94, 6.42, 4.96], ["Ru", 11.62, 2.46, 11.51], ["Ru", 10.17, 11.31, 7.49], ["Ru", 1.67, 2.02, 3.04], ["Ru", 0.13, 11.86, 8.62], ["Ru", 9.29, 3.78, 3.05], ["Ru", 11.49, 12.03, 11.55], ["Ru", 3.68, 1.03, 1.58], ["Ru", 10.99, 7.41, 9.37], ["Ru", 8.17, 11.75, 1.36], ["Ru", 12.07, 3.13, 8.56], ["Ru", 9.36, 3.07, 8.04], ["Ru", 9.09, 2.58, 5.27], ["Ru", 8.93, 2.93, 10.73], ["Ru", 11.87, 3.0, 4.87], ["Ru", 6.75, 3.41, 3.49], ["Ru", 11.96, 0.73, 4.1], ["Ru", 1.76, 11.73, 2.8], ["Ru", 3.87, 4.56, 10.91], ["Ru", 6.24, 5.74, 7.47], ["Ru", 7.84, 10.73, 8.44], ["Ru", 1.67, 7.48, 6.92], ["Ru", 6.13, 7.57, 2.67], ["Ru", 3.24, 0.17, 8.95], ["Ru", 8.04, 5.34, 11.29], ["Ru", 7.79, 1.08, 9.52], ["Ru", 1.47, 0.76, 0.46], ["Ru", 5.26, 9.63, 11.75], ["Ru", 11.24, 7.27, 6.67], ["Ru", 10.46, 1.26, 9.42], ["Ru", 1.67, 11.1, 10.83], ["Ru", 9.52, 12.08, 4.93], ["Ru", 10.06, 10.02, 0.41], ["Ru", 3.69, 7.5, 3.82], ["Ru", 11.53, 8.41, 2.23], ["Ru", 11.3, 2.67, 2.08], ["Ru", 0.54, 5.8, 8.7], ["Ru", 3.96, 7.52, 10.85], ["Ru", 10.67, 4.73, 10.17], ["Ru", 2.24, 0.52, 5.11], ["Ru", 11.96, 9.35, 7.85], ["Ru", 4.74, 11.85, 5.28], ["Ru", 8.2, 6.77, 9.02], ["Ru", 7.49, 9.34, 1.22], ["Ru", 4.25, 7.89, 8.21], ["Ru", 2.01, 3.38, 0.85], ["Ru", 5.14, 5.28, 2.86], ["Ru", 2.16, 10.48, 7.43], ["Ru", 3.05, 4.27, 3.05], ["Ru", 10.19, 7.54, 4.29], ["Ru", 5.58, 6.07, 0.39], ["Ru", 6.07, 0.43, 7.48], ["Ru", 3.37, 2.14, 11.28], ["Ru", 4.17, 10.28, 3.17], ["Ru", 4.73, 10.5, 7.61], ["Ru", 7.7, 10.76, 11.28], ["Ru", 0.38, 10.4, 0.89], ["Ru", 6.91, 11.0, 3.54], ["Ru", 3.85, 8.13, 1.37], ["Ru", 5.02, 3.22, 1.32], ["Ru", 1.81, 9.09, 2.67], ["Ru", 9.37, 8.74, 7.88], ["Ru", 7.91, 2.65, 0.92], ["Ru", 10.25, 5.07, 5.02], ["Ru", 5.81, 11.61, 9.75], ["Ru", 3.93, 1.9, 6.79], ["Ru", 6.45, 0.82, 11.92], ["Ru", 7.08, 3.77, 9.14], ["Ru", 8.27, 6.18, 3.5]]}, "notes_on_the_results": {"doubts": ["Up to 2 of a cell's light atoms ended within 1.6 Å of another, and so are bonded to each other."]}, "run_times": ["melting and quenching, on the learned potential PET-MAD-XS, 3 runs (140 atoms): 806 to 919 s each on 4 vCPUs (Intel Xeon).", "relaxations with the learned potential PET-MAD, and not DFT, 3 runs (140 atoms): 38 to 47 s each on 4 vCPUs (AMD EPYC).", "PBEsol relaxation, in VASP, 6 runs (140 atoms): 397 to 3,539 s each on 32 vCPUs (AMD EPYC, Intel Xeon).", "r²SCAN single point with optical matrix elements, in VASP, 3 runs (140 atoms): 1,008 to 1,650 s each on 32 vCPUs (AMD EPYC, Intel Xeon).", "PBEsol single point with optical matrix elements, in VASP, 3 runs (140 atoms): 681 to 1,408 s each on 32 vCPUs (AMD EPYC).", "LDA single point with optical matrix elements, in VASP, 3 runs (140 atoms): 971 to 1,130 s each on 32 vCPUs (AMD EPYC, Intel Xeon)."]}